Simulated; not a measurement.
{"formula": "Pd6InAl", "space_group": "P4/mmm", "property": "plasma frequency and Fermi velocity", "method": {"name": "r²SCAN", "program": "The DFT code and BoltzTraP2 26.3.1", "known_error": "In our tests on 28 metals, its plasma frequencies missed the measured ones by 13% in the median and were mostly too high, most of all in the magnets Fe and FeSn, at 1.7 and 2.6 times the measured."}, "notes": ["BoltzTraP2 interpolated the bands from 2601 irreducible k-points. The sums over the Fermi surface are at 300 K, without spin–orbit coupling. The plasma frequency is Drude's, unscreened. All electrons are taken to have one mean free path λ, which isn't calculated. Correlations that make electrons heavier are left out."], "structure": {"cell": {"a": 3.944, "c": 7.844}, "sites": [["Pd", "1a", 0, 0, 0], ["Pd", "1b", 0, 0, 0.5], ["Pd", "4i", 0, 0.5, 0.2621], ["In", "1c", 0.5, 0.5, 0], ["Al", "1d", 0.5, 0.5, 0.5]], "relaxed_in": "r²SCAN", "starting_structure": "a calculated one from the Alexandria database"}, "values": {"plasma_frequency_eV": 5.08, "rms_fermi_velocity_1e5_m_per_s": 4.5, "resistivity_times_mean_free_path_1e-16_ohm_m2": 10.3, "lowest_plasma_frequency_eV": 4.9, "highest_plasma_frequency_eV": 5.17, "resistivity_times_mean_free_path_along_best_axis_1e-16_ohm_m2": 10.1, "resistivity_times_mean_free_path_along_worst_axis_1e-16_ohm_m2": 10.6}, "ground_state": {"method": "r²SCAN", "program": "dft", "energy_above_hull_meV_per_atom": 41, "magnetic_order": "none"}, "notes_on_the_results": {"notes": ["The plasma frequency is 5.17 eV in the ab plane and 4.90 along c, with a root mean square of 5.08. On their own k-mesh, these sums have 0.74 states per eV and atom at the Fermi level.", "The resistivity times λ is 10.1 × 10⁻¹⁶ Ω m² in the ab plane and 10.6 along c, with a harmonic mean of 10.3."]}, "run_times": {"this_property": ["r²SCAN single point with band energies, 2 runs (8 atoms, 384 k-points): 13 s (bands at 168 k-points) and 18 s (bands at 72 k-points) on 4 vCPUs (AMD EPYC).", "r²SCAN single point with band energies, 9 runs (8 atoms, 384 k-points): from 9 s (bands at 405 k-points) to 16 s (bands at 867 k-points) on 16 vCPUs (AMD EPYC), summing to 2.0 min.", "BoltzTraP2, band interpolation and Boltzmann transport, 5 runs (8 atoms, 7 bands): from 12 s (72 irreducible k-points) to 66 s (2,601 irreducible k-points) on 4 vCPUs, summing to 1.9 min.", "Together these used 42 vCPU-minutes."]}}